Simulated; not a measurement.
{"formula": "GaSe", "space_group": "R3m", "property": "second-order optical susceptibility", "method": {"name": "r²SCAN perturbation theory to third order, for the electrons at low frequency with the ions held, on the structure from r²SCAN+rVV10", "program": "The DFT code, with our own scripts for the figures over directions", "known_error": "In our tests on CdTe, ZnGeP₂, GaAs and ZnO, whose gaps in r²SCAN are under 1.5 eV, the largest entries were 1.2, 1.2, 1.35 and 3.2 times those measured with infrared light (ZnO's by Zu et al., arXiv:2304.14532), and a smaller entry was far rougher."}, "notes": ["The response has local fields but no excitons, and keeps r²SCAN's own gap, which is about 1.5 eV on its k-mesh, though a mesh can miss the band edges.", "d is half of χ⁽²⁾, in Voigt's notation with x along a and z along c. Symmetry, and Kleinman's at low frequency, gives the entries that aren't listed, and all change sign in the inverted crystal.", "A powder's d is Kurtz and Perry's root mean square over orientations, which ignores phase matching. The largest d is a size, without its sign.", "Miller's ratio is the powder's d over the cube of the mean linear susceptibility.", "The remaining notes are on the crystal's structure and ground state.", "The gap in r²SCAN+rVV10 is typically 20 to 30% too narrow, by our tests."], "caution": "Some of these results are doubtful; see the notes after them.", "structure": {"cell": {"a": 3.755, "c": 24.095}, "sites": [["Ga", "3a", 0, 0, 0], ["Ga", "3a", 0, 0, 0.1009], ["Se", "3a", 0, 0, 0.2853], ["Se", "3a", 0, 0, 0.4823]], "relaxed_in": "r²SCAN+rVV10", "starting_structure": "a calculated one from the Materials Project"}, "values": {"powder_d_pm_per_V": 21.1, "largest_d_with_pump_and_harmonic_polarised_alike_pm_per_V": 30.6, "light_polarised_for_that_d": "at θ = 87° from z and φ = 30° from x", "d_pm_per_V": {"d22": 30.5, "d33": -1.54, "d31": -1.34}, "refractive_indices_for_light_polarised": {"across c": 2.726, "along c": 2.393}, "miller_ratio_pm_per_V": 0.105}, "measured": ["Measured on GaSe (phase not stated): refractive index 2.83 (single crystal, at 5300 nm, in the basal plane, 293 K).", "Measured on GaSe (phase not stated): refractive index 2.72 (single crystal, at 694 nm, along c, 293 K).", "Measured on GaSe (phase not stated): refractive index 2.85 (single crystal, at 3000 nm, in the basal plane).", "Measured on GaSe (phase not stated): refractive index 2.814 (at 3390 nm, in the basal plane)."], "ground_state": {"method": "r²SCAN+rVV10", "program": "dft", "energy_above_hull_meV_per_atom": 0, "magnetic_order": "none"}, "notes_on_the_results": {"notes": ["The k-points, the basis and the real-space grids leave an error of up to about 9% of the largest entry of χ⁽²⁾. That is the program's own bound, whose part from the k-points was 2 to 25 times the true error in our tests."]}, "run_times": {"this_property": ["r²SCAN DFPT Raman tensors and χ⁽²⁾ with their ground state (4 atoms, 6×6×6 k-mesh, 10×10×10 k-mesh for the field's response in a reduced basis): 14 min on 16 vCPUs (AMD EPYC)."]}}